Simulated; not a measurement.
{"formula": "AgSnSeF", "space_group": "P4/nmm", "property": "band gap", "method": {"name": "HSE06, without phonons or spin–orbit coupling, but for the values that name the coupling", "program": "dft", "known_error": "In our tests on 80 compounds of Cu or Ag, HSE06 missed the measured gap by 0.35 eV on average, and was usually too narrow."}, "notes": ["HSE06's band edges were sought on its k-mesh, at points where the ground state's bands lie at or near their edges, and where its own levels pointed to a narrower gap. So a place that symmetry doesn't fix is usually taken from those bands, and is only rough.", "The change that spin–orbit coupling makes to the gap is from HSE06 made self-consistent with it.", "Coordinates of k are in the reciprocal axes of the conventional cell."], "structure": {"origin_choice": 2, "cell": {"a": 4.059, "c": 9.476}, "sites": [["Ag", "2a", 0.75, 0.25, 0], ["Sn", "2c", 0.25, 0.25, 0.3452], ["Se", "2c", 0.25, 0.25, 0.7984], ["F", "2b", 0.75, 0.25, 0.5]], "relaxed_in": "r²SCAN", "starting_structure": "a calculated one from the Open Quantum Materials Database"}, "values": {"band_gap_eV": 1.64, "gap_type": "indirect", "valence_top_at": "near k = (0.19, 0.19, 0.25)", "conduction_bottom_at": "Γ", "least_direct_gap_eV": 1.99, "least_direct_gap_at": "near k = (0.34, 0, 0.5)", "band_gap_with_spin_orbit_eV": 1.62, "least_direct_gap_with_spin_orbit_eV": 1.96}, "ground_state": {"method": "r²SCAN", "program": "dft", "energy_above_hull_meV_per_atom": 88, "band_gap_eV": 1.22, "band_gap_with_spin_orbit_eV": 1.19, "magnetic_order": "none"}, "run_times": {"this_property": ["HSE06 single point with band energies, 2 runs (8 atoms): 13 s (32 k-points, bands at 2 k-points) and 41 s (147 k-points, bands at 5 k-points) on 16 vCPUs (AMD EPYC).", "HSE06+SOC single point with band energies (8 atoms, 32 k-points, bands at 2 k-points): 90 s on 16 vCPUs (AMD EPYC).", "Together these used 38 vCPU-minutes."]}}